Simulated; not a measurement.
{"material": "amorphous Hf₈₃Zr₁₇ oxide", "family": "amorphous high-κ oxides", "design": {"base": "Hf", "second": "Zr", "second_percent": 17, "third": null, "third_percent": 0, "fourth": null, "fourth_percent": 0, "nitrogen": 0}, "nominal_atomic_percent": {"Hf": 27.67, "O": 66.67, "Zr": 5.67}, "method": "One cell of this glass, which learned potentials quenched from the melt and DFT then relaxed. One cell's values scatter about the glass's. Springs kept the hot anions from pairing. So fast a quench leaves more disorder than a real glass has, and the composition may really crystallise or unmix. VASP then calculated the cells in r²SCAN+rVV10 at one k-point, without spin. A cell counts as relaxed if no force is over 0.15 eV/Å. A learned potential proposes how the ions follow a strain or a field, and directions in which it slides are pinned. That can leave one cell's modulus a fifth too high. The moduli are Voigt's averages, an upper bound. Neighbours are counted within 1.32 times the cation's usual distance to its three nearest anions, and their means are over the cations. The mean bond length averages each kind of bond's median. The formation energy is from the elements' crystals and molecules, whose runs had their own cutoff and k-meshes, with no correction. The electrons' responses are plain r²SCAN's. The spectrum is of independent electrons on a finer mesh, with the empty bands raised by HSE06's shift. Tauc's line is fitted where α is 30,000 to 200,000 per cm, and no gap is given where it ends well below the cells' lowest transitions. The index is at 633 nm, from ε∞ in a finite field, with that spectrum's dispersion.", "check_against_measurements": {"summary": "Against measurements on dense films and bulk glasses of oxides and oxynitrides, this method's mean error, and its root-mean-square error in a change, were: density 1% low and 5% (45 cases); Young's modulus 18% low and 21% (29 cases); index 1% high and 3% (34 cases); dielectric constant κ 3% low and 37% (76 cases); Tauc gap 13% low and 23% (31 cases, and 1 with no value). Over amorphous materials of all sorts, they were 1% high and 2% for 50 bond lengths, and 1% high and 13% for 53 coordination numbers. No formation energy or thermal conductivity was compared.", "properties": {"density": {"bar": "met", "least_change_taken_as_resolved": "12%"}, "Young's modulus": {"bar": "missed, with an error in a change of 21% (23% among films), against a bar of 11% and 64% for predicting no change", "least_change_taken_as_resolved": "26%"}, "refractive index": {"bar": "missed, with an error in a change of 4.1% among films, against a bar of 3.5% and 19% for predicting no change", "least_change_taken_as_resolved": "7%"}, "dielectric constant κ": {"bar": "missed, with an error in a change of 37% (45% among films), against a bar of 15% and 90% for predicting no change", "least_change_taken_as_resolved": "57%"}, "Tauc gap": {"bar": "missed, with an error in a change of 23%, against a bar of 9% and 39% for predicting no change", "least_change_taken_as_resolved": "26%"}, "mean bond length": {"bar": "missed, with an error in a change of 2.7% among films, against a bar of 2% and 22% for predicting no change", "least_change_taken_as_resolved": "4%"}, "mean coordination number": {"bar": "missed, with an error in a change of 13% (15% among films), against a bar of 10% and 69% for predicting no change", "least_change_taken_as_resolved": "17%"}}}, "atoms_in_the_cell": {"Hf": 28, "O": 68, "Zr": 6}, "density_g_per_cm3": 8.538, "youngs_modulus_gpa": 140.164, "mean_coordination": 6.265, "mean_bond_length_angstrom": 2.099, "formation_energy_ev_per_atom": -3.691, "static_dielectric_constant": 20.648, "refractive_index": 2.092, "tauc_gap_ev": 5.381, "bulk_modulus_gpa": 141.803, "shear_modulus_gpa": 52.486, "electronic_dielectric_constant": 4.244, "hse06_gap_between_levels_at_gamma_ev": 5.405, "failures": [], "structure_from_the_learned_potential": {"cubic_cell_side_angstrom": 10.873, "positions_angstrom": {"Hf": [[2.199, 5.943, 5.266], [3.509, 4.89, 2.112], [7.483, 4.572, 1.037], [0.12, 4.014, 2.591], [2.266, 9.436, 4.23], [4.994, 4.92, 6.813], [8.718, 0.112, 1.355], [9.694, 1.437, 7.81], [10.316, 4.476, 9.954], [0.48, 6.794, 8.141], [7.797, 4.543, 4.274], [7.204, 9.316, 6.66], [10.344, 7.752, 4.877], [6.981, 1.925, 6.008], [9.006, 9.594, 9.407], [5.226, 7.188, 4.246], [0.791, 7.498, 1.681], [5.96, 10.083, 3.303], [1.08, 0.534, 2.145], [1.221, 9.808, 9.928], [7.067, 6.833, 9.444], [8.407, 7.615, 1.735], [10.277, 4.351, 6.02], [5.948, 0.854, 10.851], [3.716, 8.472, 7.426], [2.125, 3.318, 7.684], [2.597, 2.424, 10.795], [5.262, 7.988, 0.783]], "O": [[1.505, 7.473, 3.919], [10.231, 9.994, 0.452], [10.681, 0.178, 8.987], [6.873, 0.9, 1.979], [6.249, 5.723, 5.167], [3.755, 6.749, 1.091], [6.747, 2.988, 10.616], [9.923, 5.388, 8.03], [8.217, 5.152, 9.984], [9.977, 6.937, 0.681], [0.977, 4.611, 4.459], [7.959, 0.325, 10.396], [5.439, 0.676, 9.051], [7.192, 0.102, 4.933], [1.285, 2.607, 1.772], [2.533, 1.624, 6.594], [9.712, 4.097, 1.014], [4.432, 1.911, 0.837], [5.03, 7.421, 9.659], [7.777, 8.543, 10.778], [5.407, 9.457, 7.592], [1.349, 5.528, 1.969], [1.08, 3.213, 9.588], [8.104, 9.635, 2.673], [0.926, 7.418, 6.26], [3.276, 2.107, 8.958], [0.22, 9.805, 4.804], [10.033, 7.929, 2.928], [9.374, 6.025, 5.188], [4.023, 6.871, 6.151], [2.825, 9.966, 8.713], [8.098, 5.819, 2.657], [3.396, 3.972, 5.887], [8.248, 3.758, 6.213], [1.299, 5.095, 6.956], [5.48, 4.507, 1.843], [4.835, 0.846, 3.57], [7.913, 8.106, 8.169], [1.439, 9.476, 2.313], [7.59, 3.297, 2.571], [8.584, 10.439, 7.628], [6.076, 8.772, 5.056], [8.774, 8.863, 5.394], [6.706, 6.468, 0.577], [1.857, 0.501, 0.261], [2.172, 0.672, 3.829], [10.024, 0.848, 2.739], [3.061, 9.712, 6.072], [2.451, 7.328, 8.44], [1.042, 5.778, 9.83], [3.638, 4.896, 8.399], [10.669, 8.487, 8.967], [5.8, 3.206, 7.315], [9.667, 3.641, 4.078], [1.785, 8.16, 0.048], [5.341, 9.958, 0.99], [7.654, 1.748, 7.883], [3.659, 5.978, 3.791], [3.135, 4.358, 0.186], [6.437, 5.482, 8.158], [9.316, 2.946, 9.131], [5.03, 1.107, 6.099], [3.659, 3.2, 3.223], [6.259, 7.883, 2.591], [6.172, 3.116, 4.569], [4.106, 8.951, 3.478], [9.223, 1.321, 5.765], [0.209, 2.753, 7.019]], "Zr": [[3.56, 1.949, 4.861], [9.316, 10.709, 4.525], [3.072, 6.148, 9.98], [7.323, 3.558, 8.742], [5.644, 2.539, 2.596], [3.987, 0.57, 7.752]]}}, "structure_relaxed_by_dft": {"cubic_cell_side_angstrom": 10.886, "positions_angstrom": {"Hf": [[2.204, 5.95, 5.271], [3.519, 4.896, 2.116], [7.501, 4.576, 1.036], [0.122, 4.028, 2.592], [2.268, 9.447, 4.242], [5.004, 4.929, 6.809], [8.734, 0.109, 1.356], [9.695, 1.439, 7.833], [10.326, 4.485, 9.959], [0.496, 6.804, 8.154], [7.799, 4.554, 4.279], [7.218, 9.331, 6.674], [10.365, 7.772, 4.892], [6.987, 1.93, 6.012], [9.006, 9.587, 9.419], [5.23, 7.206, 4.247], [0.785, 7.516, 1.691], [5.981, 10.091, 3.307], [1.101, 0.55, 2.166], [1.212, 9.821, 9.942], [7.077, 6.83, 9.455], [8.415, 7.626, 1.746], [10.289, 4.352, 6.02], [5.964, 0.843, 10.862], [3.716, 8.482, 7.447], [2.121, 3.327, 7.687], [2.596, 2.418, 10.798], [5.275, 7.992, 0.771]], "O": [[1.504, 7.489, 3.928], [10.211, 9.966, 0.439], [10.679, 0.173, 9.007], [6.896, 0.904, 1.972], [6.249, 5.729, 5.168], [3.771, 6.742, 1.079], [6.763, 2.985, 10.644], [9.943, 5.403, 8.057], [8.222, 5.153, 9.991], [9.983, 6.944, 0.685], [0.982, 4.608, 4.463], [7.97, 0.312, 10.404], [5.426, 0.7, 9.063], [7.209, 0.104, 4.932], [1.295, 2.618, 1.778], [2.545, 1.64, 6.589], [9.721, 4.105, 1.015], [4.439, 1.909, 0.822], [5.04, 7.426, 9.663], [7.765, 8.534, 10.792], [5.413, 9.466, 7.595], [1.34, 5.542, 1.974], [1.079, 3.219, 9.604], [8.116, 9.644, 2.677], [0.942, 7.438, 6.269], [3.27, 2.12, 8.958], [0.224, 9.824, 4.813], [10.039, 7.929, 2.942], [9.404, 6.04, 5.205], [4.028, 6.884, 6.156], [2.813, 9.973, 8.718], [8.097, 5.831, 2.668], [3.399, 3.996, 5.893], [8.261, 3.769, 6.212], [1.29, 5.11, 6.96], [5.486, 4.515, 1.842], [4.863, 0.849, 3.572], [7.912, 8.119, 8.182], [1.422, 9.494, 2.322], [7.595, 3.302, 2.574], [8.575, 10.464, 7.654], [6.117, 8.777, 5.052], [8.802, 8.888, 5.423], [6.715, 6.463, 0.574], [1.839, 0.498, 0.27], [2.21, 0.662, 3.834], [10.046, 0.839, 2.737], [3.069, 9.725, 6.083], [2.462, 7.325, 8.459], [1.046, 5.776, 9.844], [3.639, 4.895, 8.402], [10.685, 8.497, 8.975], [5.811, 3.213, 7.31], [9.671, 3.665, 4.073], [1.776, 8.177, 0.056], [5.366, 9.97, 0.999], [7.657, 1.758, 7.888], [3.66, 6.001, 3.786], [3.126, 4.347, 0.199], [6.423, 5.49, 8.171], [9.319, 2.951, 9.146], [5.05, 1.107, 6.114], [3.67, 3.207, 3.226], [6.257, 7.885, 2.582], [6.179, 3.119, 4.571], [4.117, 8.964, 3.506], [9.242, 1.327, 5.781], [0.203, 2.762, 7.04]], "Zr": [[3.593, 1.951, 4.86], [9.331, 10.73, 4.537], [3.081, 6.131, 9.989], [7.318, 3.559, 8.755], [5.654, 2.539, 2.579], [3.976, 0.568, 7.759]]}}, "run_times": ["melt and quench on the learned potential PET-MAD-S 1.6 (with VASP's single points, to correct its pressure), 6 runs (99 to 102 atoms): 6,706 to 9,769 s each on 4 vCPUs (AMD EPYC, Intel Xeon).", "r²SCAN+rVV10 relaxation in VASP, 6 runs (99 to 102 atoms): 361 to 1,533 s each on 16 vCPUs (AMD EPYC, Intel Xeon).", "r²SCAN response to a field in VASP, 4 runs (99 to 102 atoms): 930 to 2,171 s each on 16 vCPUs (AMD EPYC, Intel Xeon).", "r²SCAN+rVV10 force constants in VASP, 4 runs (99 to 102 atoms): 468 to 3,378 s each on 16 vCPUs (AMD EPYC).", "r²SCAN+rVV10 elastic constants in VASP, 6 runs (99 to 102 atoms): 842 to 2,136 s each on 16 vCPUs (AMD EPYC, Intel Xeon).", "HSE06 levels in VASP, 4 runs (99 to 102 atoms): 185 to 422 s each on 16 vCPUs (AMD EPYC, Intel Xeon).", "r²SCAN optical spectrum in VASP, 4 runs (99 to 102 atoms): 508 to 1,125 s each on 16 vCPUs (AMD EPYC, Intel Xeon)."]}